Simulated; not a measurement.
{"formula": "CaNiP2O7", "space_group": "P-1", "property": "surface energy and band edges", "of": {"face": "(0 0 1)", "termination": "2 O, with O at 0.12 Å beneath it as cut"}, "method": {"name": "r²SCAN+U (U = 2.4 eV on Ni) on a slab, with HSE06 for the band edges that are marked so", "program": "dft", "known_error": "Magnets with a gap are untested, and on ten faces of other crystals ionisation energies were on average 0.8 eV too low in r²SCAN and 0.4 eV off in HSE06, and up to 1.7 and 1.1 too low. No slab in those tests had a U."}, "notes": ["The slab was started in the crystal's magnetic order, and no other was tried at the face.", "The band edges are the crystal's own, and leave out the face's states in the gap.", "The moments are sizes, for each element's outermost atoms, however deep those lie. Each is within a sphere whose radius is about 0.4 of its atom's shortest bond, so a change in that bond at the face changes the value by that alone.", "The cut breaks 9.7 Ca–O (2.33 to 2.56 Å) and 4.8 Ni–O (2.15 Å) bonds per nm², for the two new faces together.", "With a U, the d or f electrons at a face may have several states, and no other was sought.", "The slab is bare and stoichiometric. A learned potential (PET-OMat) chose its cut and starting positions, from which r²SCAN+U relaxed it, with its middle held. A reconstruction may have been missed.", "The remaining notes are on the crystal's structure and ground state.", "In our tests on oxides of divalent Mn or Ni, the gap in r²SCAN with a U was mostly too narrow, by up to 1.8 eV.", "r²SCAN+U can choose the wrong magnetic order, or give one to a crystal that really has none."], "structure": {"cell": {"a": 6.4, "b": 6.512, "c": 6.576, "alpha": 66.28, "beta": 87.6, "gamma": 82.68}, "sites": [["Ca", "2i", 0.1358, 0.2341, 0.3149], ["Ni", "2i", 0.3532, 0.4003, 0.7215], ["P", "2i", 0.1412, 0.7316, 0.2483], ["P", "2i", 0.3738, 0.8605, 0.8286], ["O", "2i", 0.0303, 0.3923, 0.7901], ["O", "2i", 0.0644, 0.8833, 0.3636], ["O", "2i", 0.2228, 0.8953, 0.0176], ["O", "2i", 0.2715, 0.7056, 0.7535], ["O", "2i", 0.3277, 0.5511, 0.3658], ["O", "2i", 0.3776, 0.1012, 0.656], ["O", "2i", 0.4113, 0.246, 0.0609]], "relaxed_in": "r²SCAN+U (U = 2.4 eV on Ni)", "starting_structure": "a measured one from the Crystallography Open Database", "slab": {"atoms": 132, "thickness_A": 18.1, "surface_cell": {"a": 8.53, "b": 9.69, "gamma": 91.0}}}, "values": {"surface_energy_J_per_m2": 0.48, "ionisation_energy_eV": 7.78, "electron_affinity_eV": 3.42, "ionisation_energy_hse06_eV": 8.58, "electron_affinity_hse06_eV": 2.88, "gap_at_face_eV": 4.01, "filled_surface_states_above_valence_top_eV": 0.36, "tensile_surface_stress_averaged_over_directions_N_per_m": 1.7, "outer_atoms_move_out_from_slab_middle_A": {"O": {"least": -0.16, "greatest": 0.14}}, "moment_within_spheres_of_topmost_atoms_μB": {"Ni": 1.72}, "their_moment_within_spheres_in_the_crystal_μB": {"Ni": 1.75}}, "ground_state": {"method": "r²SCAN+U", "program": "dft", "energy_above_hull_meV_per_atom": 5, "magnetic_order": "antiferromagnetic"}, "run_times": {"this_property": ["The learned potential PET-OMat, first guess at the structure, which DFT may not use (44 atoms): 13 s on 4 vCPUs (Intel Xeon).", "The learned potential PET-OMat, screening and relaxations of candidate slabs, 4 runs: from 2.7 min (at most 96 atoms, 1 face) to 17 min (at most 200 atoms, 10 faces) on 16 vCPUs, summing to 29 min.", "r²SCAN+U relaxation in a fixed cell, 6 runs (spin-polarised, cell with vacuum): from 1.8 min (88 atoms, 4 k-points, 7 steps) to 11 min (220 atoms, 4 k-points, 7 steps) on 16 vCPUs (AMD EPYC), summing to 25 min.", "r²SCAN+U single point, 9 runs (spin-polarised, cell with vacuum): from 42 s (88 atoms, 4 k-points) to 5.2 min (220 atoms, 6 k-points) on 16 vCPUs (AMD EPYC), summing to 19 min.", "r²SCAN+U single point, 2 runs (44 atoms, spin-polarised): 71 s (36 k-points) and 89 s (32 k-points) on 4 vCPUs (Intel Xeon).", "r²SCAN+U single point (44 atoms, 36 k-points, spin-polarised): 4 s on one H100 GPU.", "r²SCAN+U single point with band energies, 5 runs (spin-polarised): from 10 s (44 atoms, 12 k-points, bands at 1 k-point) to 11 min (220 atoms, 6 k-points, bands at 14 k-points, cell with vacuum) on 16 vCPUs (AMD EPYC), summing to 22 min.", "HSE06 single point with band energies (44 atoms, 12 k-points, bands at 3 k-points, spin-polarised): 1.9 min on 16 vCPUs (AMD EPYC).", "HSE06 single point, 3 runs (spin-polarised, cell with vacuum): from 1.8 h (88 atoms, 4 k-points) to 3.5 h (132 atoms, 2 k-points) on 32 vCPUs, summing to 7.2 h.", "Together these used 256 vCPU-hours and 4 s of an H100.", "These runs were for 3 cuts of its faces together."]}}